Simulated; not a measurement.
{"formula": "C34H26", "space_group": "P-1", "property": "electric field gradients and quadrupole couplings", "method": {"name": "r²SCAN+rVV10", "program": "dft", "known_error": "In our tests on 74 crystals, 83 quadrupole couplings of various elements lay typically 10% from the measured ones, and within 25% four times in five, though small ones can be far off."}, "notes": ["The gradients are for atoms at rest. Vzz is the tensor's principal value of largest size. A coupling is the size of eQVzz/h, for the isotope's tabulated quadrupole moment Q (Stone, IAEA, INDC(NDS)-0833, 2021). A site's number counts its element's sites in the structure's order.", "Our tests had no ²H. Where water or a CH₃, NH₃ or NH₄ group turns, a measured coupling is an average, and can be far smaller.", "The remaining notes are on the crystal's structure and ground state.", "In a crystal of molecules, the gap in r²SCAN+rVV10 was typically 35 to 45% narrower than by G₀W₀ in our tests."], "structure": {"cell": {"a": 7.154, "b": 9.165, "c": 10.127, "alpha": 70.12, "beta": 74.14, "gamma": 74.15}, "sites": [["C", "2i", 0.0117, 0.5107, 0.3244], ["C", "2i", 0.0513, 0.2179, 0.2821], ["C", "2i", 0.0371, 0.1423, 0.9938], ["C", "2i", 0.1148, 0.6631, 0.7504], ["C", "2i", 0.1328, 0.5178, 0.7257], ["C", "2i", 0.138, 0.9032, 0.9193], ["C", "2i", 0.176, 0.3923, 0.3557], ["C", "2i", 0.1937, 0.2458, 0.3353], ["C", "2i", 0.1745, 0.0496, 0.913], ["C", "2i", 0.2796, 0.684, 0.7965], ["C", "2i", 0.2928, 0.7911, 0.8557], ["C", "2i", 0.3516, 0.109, 0.8186], ["C", "2i", 0.319, 0.7682, 0.3628], ["C", "2i", 0.4022, 0.1123, 0.6742], ["C", "2i", 0.3682, 0.7705, 0.2194], ["C", "2i", 0.468, 0.1694, 0.87], ["C", "2i", 0.435, 0.8264, 0.4158], ["H", "2i", -0.0073, 0.6245, 0.3422], ["H", "2i", 0.0674, 0.1023, 0.2689], ["H", "2i", 0.0615, 0.2578, 0.9835], ["H", "2i", 0.2637, 0.427, 0.7454], ["H", "2i", 0.1917, 0.7213, 0.4338], ["H", "2i", 0.3191, 0.1515, 0.3618], ["H", "2i", 0.2865, 0.4124, 0.3991], ["H", "2i", 0.3104, 0.0691, 0.6321], ["H", "2i", 0.2792, 0.7256, 0.1768], ["H", "2i", 0.4168, 0.6007, 0.7742], ["H", "2i", 0.4288, 0.1677, 0.9817], ["H", "2i", 0.3983, 0.8235, 0.5278], ["H", "2i", 0.4419, 0.7899, 0.8635]], "relaxed_in": "r²SCAN+rVV10", "starting_structure": "a measured one from the Crystallography Open Database"}, "values": {"sites": {"C1": {"Vzz_1e21_V_per_m2": 3.02, "asymmetry": 0.16}, "C2": {"Vzz_1e21_V_per_m2": 2.86, "asymmetry": 0.12}, "C3": {"Vzz_1e21_V_per_m2": 2.71, "asymmetry": 0.05}, "C4": {"Vzz_1e21_V_per_m2": 2.78, "asymmetry": 0.32}, "C5": {"Vzz_1e21_V_per_m2": 3.02, "asymmetry": 0.14}, "C6": {"Vzz_1e21_V_per_m2": 2.48, "asymmetry": 0.29}, "C7": {"Vzz_1e21_V_per_m2": 2.95, "asymmetry": 0.15}, "C8": {"Vzz_1e21_V_per_m2": 3.05, "asymmetry": 0.1}, "C9": {"Vzz_1e21_V_per_m2": 2.46, "asymmetry": 0.38}, "C10": {"Vzz_1e21_V_per_m2": 2.53, "asymmetry": 0.49}, "C11": {"Vzz_1e21_V_per_m2": 2.46, "asymmetry": 0.51}, "C12": {"Vzz_1e21_V_per_m2": 2.66, "asymmetry": 0.35}, "C13": {"Vzz_1e21_V_per_m2": 3.08, "asymmetry": 0.09}, "C14": {"Vzz_1e21_V_per_m2": 2.78, "asymmetry": 0.2}, "C15": {"Vzz_1e21_V_per_m2": 3.09, "asymmetry": 0.08}, "C16": {"Vzz_1e21_V_per_m2": 2.79, "asymmetry": 0.18}, "C17": {"Vzz_1e21_V_per_m2": 3.03, "asymmetry": 0.11}, "H1": {"Vzz_1e21_V_per_m2": 2.89, "asymmetry": 0.06, "Vzz_axis": "towards a neighbouring C", "isotope": "2H", "quadrupole_coupling_size_MHz": 0.2, "highest_NQR_line_MHz": 0.153}, "H2": {"Vzz_1e21_V_per_m2": 2.86, "asymmetry": 0.06, "Vzz_axis": "towards a neighbouring C", "isotope": "2H", "quadrupole_coupling_size_MHz": 0.197, "highest_NQR_line_MHz": 0.151}, "H3": {"Vzz_1e21_V_per_m2": 2.84, "asymmetry": 0.07, "Vzz_axis": "towards a neighbouring C", "isotope": "2H", "quadrupole_coupling_size_MHz": 0.196, "highest_NQR_line_MHz": 0.151}, "H4": {"Vzz_1e21_V_per_m2": 2.84, "asymmetry": 0.07, "Vzz_axis": "towards a neighbouring C", "isotope": "2H", "quadrupole_coupling_size_MHz": 0.196, "highest_NQR_line_MHz": 0.151}, "H5": {"Vzz_1e21_V_per_m2": 2.85, "asymmetry": 0.06, "Vzz_axis": "towards a neighbouring C", "isotope": "2H", "quadrupole_coupling_size_MHz": 0.197, "highest_NQR_line_MHz": 0.151}, "H6": {"Vzz_1e21_V_per_m2": 2.88, "asymmetry": 0.05, "Vzz_axis": "towards a neighbouring C", "isotope": "2H", "quadrupole_coupling_size_MHz": 0.199, "highest_NQR_line_MHz": 0.152}, "H7": {"Vzz_1e21_V_per_m2": 2.87, "asymmetry": 0.06, "Vzz_axis": "towards a neighbouring C", "isotope": "2H", "quadrupole_coupling_size_MHz": 0.198, "highest_NQR_line_MHz": 0.152}, "H8": {"Vzz_1e21_V_per_m2": 2.86, "asymmetry": 0.07, "Vzz_axis": "towards a neighbouring C", "isotope": "2H", "quadrupole_coupling_size_MHz": 0.198, "highest_NQR_line_MHz": 0.151}, "H9": {"Vzz_1e21_V_per_m2": 2.86, "asymmetry": 0.06, "Vzz_axis": "towards a neighbouring C", "isotope": "2H", "quadrupole_coupling_size_MHz": 0.198, "highest_NQR_line_MHz": 0.151}, "H10": {"Vzz_1e21_V_per_m2": 2.81, "asymmetry": 0.08, "Vzz_axis": "towards a neighbouring C", "isotope": "2H", "quadrupole_coupling_size_MHz": 0.194, "highest_NQR_line_MHz": 0.15}, "H11": {"Vzz_1e21_V_per_m2": 2.88, "asymmetry": 0.07, "Vzz_axis": "towards a neighbouring C", "isotope": "2H", "quadrupole_coupling_size_MHz": 0.199, "highest_NQR_line_MHz": 0.153}, "H12": {"Vzz_1e21_V_per_m2": 2.84, "asymmetry": 0.06, "Vzz_axis": "towards a neighbouring C", "isotope": "2H", "quadrupole_coupling_size_MHz": 0.196, "highest_NQR_line_MHz": 0.15}, "H13": {"Vzz_1e21_V_per_m2": 2.83, "asymmetry": 0.08, "Vzz_axis": "towards a neighbouring C", "isotope": "2H", "quadrupole_coupling_size_MHz": 0.196, "highest_NQR_line_MHz": 0.151}}}, "ground_state": {"method": "r²SCAN+rVV10", "program": "dft", "energy_above_hull_meV_per_atom": 171, "magnetic_order": "none"}, "notes_on_the_results": {"notes": ["The remaining notes are on the crystal's structure and ground state.", "Its volume ends 6% smaller than in the measured structure from which it began. The calculation leaves out thermal and zero-point expansion."]}, "run_times": {"this_property": ["r²SCAN+rVV10 single point with electric field gradients (60 atoms, 80 k-points): 22 s on 16 vCPUs (AMD EPYC)."]}}